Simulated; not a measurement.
{"formula": "NiGe", "space_group": "P4/nmm", "property": "optical response and colour of a metal", "method": {"name": "r²SCAN", "program": "dft", "known_error": "In our tests on 21 metals, its reflectance near 633 nm missed the measured one by 4 percentage points in the median, but by 19 to 28 in copper, TiN and AuAl₂, and in an earlier test by 38 in VN."}, "notes": ["The spectrum is that of independent particles, without local fields or spin–orbit coupling. The free electrons' damping isn't calculated, but taken as 0.1 eV. The transitions between bands are smeared by 0.1 eV, and their lifetimes, which would smooth peaks and dips, are left out.", "A reflectance is a flat surface's at normal incidence, and the colour is that of its mirror reflection in daylight. They and ε are means over polarisations. The film is free-standing and has that mean ε, and the sunlight is AM1.5G. The sphere is far smaller than the wavelength, and a value for a range is a mean over photon energy.", "The lowest plasmon is taken as the first energy at which ε₁ rises through zero with an ε₂ under 2, or under 5 if that zero is sharp. The strongest peak of energy loss can lie far higher. Over 8 eV ε₁ often grazes zero, so the plasmon can be many eV wide, and another zero could have counted. Its energy hasn't been tested against measurement."], "values": {"unscreened_plasma_energy_of_free_electrons_eV": 5.4, "least_unscreened_plasma_energy_over_polarisations_eV": 5.27, "polarisation_of_plasmon_and_onset": "none, as they are those of the mean ε", "lowest_plasmon_eV": 18.55, "interband_onset_eV": null, "reflectance_percent": {"450 nm": 51, "550 nm": 55, "633 nm": 60, "650 nm": 60}, "permittivity_at_633_nm": {"ε1": -4.2, "ε2": 27}, "interband_ε2": {"0.5 eV": 19, "0.75 eV": 26, "1 eV": 29, "1.25 eV": 27, "1.5 eV": 23, "2 eV": 25, "3 eV": 17, "5 eV": 13}, "plasmonic_quality_−ε1/ε2_at_633_nm": 0.15, "colour_CIELAB": {"L*": 79, "a*": 2, "b*": 5, "C*": 6}, "sunlight_absorbed_by_an_opaque_piece_percent": 42, "daylight_through_a_10_nm_film_percent": 22, "width_of_hyperbolic_range_eV": 0.0, "absorption_of_a_small_sphere_in_water_um2_per_um3": {"400 to 700 nm": 12, "700 to 1350 nm": 4.9}, "mean_interband_ε2_from_800_to_2500_nm": 26}, "structure": {"origin_choice": 2, "cell": {"a": 3.297, "c": 4.77}, "sites": [["Ni", "2c", 0.25, 0.25, 0.1575], ["Ge", "2c", 0.25, 0.25, 0.6667]], "relaxed_in": "r²SCAN", "starting_structure": "a calculated one from the Alexandria database"}, "ground_state": {"method": "r²SCAN", "program": "dft", "energy_above_hull_meV_per_atom": 122, "magnetic_order": "none"}, "notes_on_the_results": {"notes": ["The free electrons' plasma energy is 5.40 eV (5.3 across c and 5.7 along c). The mean ε₁ first rises through zero at 1.10 eV, but with an ε₂ of 31 that is too damped to count as a plasmon. The lowest zero that is sharp, or has little loss, is the plasmon at 18.55 eV.", "Up to 8 eV, the mean ε₂ of the transitions between bands has local peaks of 29 at 1.0 eV, 34 at 1.8 eV and 19 at 3.9 eV. It is already over 1 at 0.3 eV, the lowest energy that is looked at, so no onset is given. A clear window, in which it stays under 1 just above the plasmon, is looked for only where the plasmon lies under 5 eV.", "At 633 nm, by axis, ε is −9.5 + 32i across c and 6.5 + 17i along c. Depending on the polarisation, it reflects 66% across c and 46% along c, a contrast of 20 points.", "The absorption of a small sphere of it in water has no strong, clear peak between 0.5 and 5 eV, but rises to 41 μm² per μm³ by 5 eV. The sphere's plasmon needs ε₁ near −3.5 and a small ε₂.", "From 1.82 eV to 2.57 eV, ε₁ is negative for one polarisation and positive for another, and that is the widest of several such stretches. But to count as hyperbolic it has to be larger in size than ε₂ in both, and no such range is 0.05 eV wide. Within that stretch it comes nearest at 2.08 eV, where ε is −8.5 + 25i across c and 7.6 + 17i along c.", "The remaining notes are on the crystal's structure and ground state.", "The crystal lies 122 meV per atom above another structure of this formula, a measured one (COD 9008935) in space group Pnma."]}, "run_times": {"this_property": ["r²SCAN single point with independent-particle optics (4 atoms, 1,210 k-points, 605-point k-mesh for the optics, 62 bands, k·p interpolation between the k-points): 44 s on 4 vCPUs (AMD EPYC)."]}}